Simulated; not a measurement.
{"formula": "FeNb2O6", "space_group": "Pbcn", "property": "barrier to an ion's migration", "of": {"ion": "Fe", "charge": 2, "mechanism": "vacancy", "path": "the easiest"}, "method": {"name": "r²SCAN+U (U = 2.5 eV on Fe) in a supercell, on paths from nudged elastic bands in the learned potential PET-OMat", "program": "The DFT code, with UPET 0.3.1 and ASE 3.30 for the paths", "known_error": "For doubly charged ions in magnets we have compared only two barriers with measurements, and r²SCAN+U was within the measured range for Co in CoO, and 0.4 eV above it for Ni in NiO, where half of that came from a saddle that ended in a higher electronic state."}, "notes": ["The barrier is the least energy, above the lowest form of one isolated vacancy, at which the hops that were found join into an endless path. The energy to make the vacancy, its binding to other defects, and zero-point motion are left out.", "The potential's own figures and the size corrections come from structures that the learned potential PET-OMat relaxed and DFT didn't. The potential was trained on PBE, and has no notion of charge.", "Each energy has its own size correction, for the strain between the defect and its periodic copies, which the potential finds in a cell of 288 atoms. By a sum over point charges, the charge's interaction with its copies makes the barrier too high by about 1.9 eV divided by the static permittivity, which wasn't calculated.", "The search follows a limited number of forms and hops, and can miss a lower path.", "Fixed settings of the search for hops, unless a run says otherwise: BFGS relaxes the defect's forms to 0.015 eV/Å or for 150 steps, whichever comes first. Each hop is first relaxed halfway along, in up to 5 of the roomiest ways past the atoms in between. Only hops that may bear on a barrier, and a few more, get a band, by one of those ways. Another way gets one only if its middle lies below that band's top, so a lower way can be missed. A band starts with 5 to 9 images between its ends, and has springs of 1 eV/Å² and the improved tangent. FIRE moves it to 0.3 eV/Å or for 25 steps, and then, with its top image climbing and looser limits for the others, to 0.04 eV/Å or for 80 steps. A band that passes a resting place is split there. A top image that hasn't settled is then moved on its own, by BFGS. A hop is given up if its ends relax to other places, if over 0.12 eV/Å is left on its top image, or if an atom jumps over 2.2 Å between images. In a larger cell BFGS relaxes each form and saddle to 0.01 eV/Å or for 110 steps, with a saddle kept from moving along its unstable mode, or along its band if none is found. It counts as lost there if its fastest atom's distance to one of its 4 nearest neighbours changes by over 0.3 Å. Any band still running 120 minutes into the search is stopped, and so is any relaxation at 180 minutes.", "Fixed settings of the denser bands in PET-OMat: up to 12 hops that still have no saddle, and may decide the easiest path or the barrier that was asked for, get such bands from two starts, and keep the lower. Those have 7 to 35 images between their ends, whatever number the run has set, and springs of 5 eV/Å². FIRE moves them whole for up to 250 steps, and only then do their top images climb, by BFGS. They are given up 220 minutes into the search, and in this potential the search's other two limits on time are 180 minutes longer than usual.", "Fixed settings of DFT's correction of a hop: it takes up to 10 quasi-Newton steps, which start from the potential's force constants and move no atom over 0.2 Å. They end once the next is predicted to change the energy by under 0.02 eV, or 0.06 after the last that is allowed, and that change is added. A saddle whose first forces reach 0.15 eV/Å (rms) is also tested by a step off it, if any step is left.", "The remaining notes are on the crystal's structure and ground state.", "In our tests on oxides, the gap in r²SCAN with a U missed measured ones by 0.5 eV on average, and was about as often too wide as too narrow.", "r²SCAN+U can choose the wrong magnetic order, or give one to a crystal that really has none."], "caution": "Some of these results are doubtful; see the notes after them.", "structure": {"cell": {"a": 14.284, "b": 5.765, "c": 5.051}, "sites": [["Fe", "4c", 0, 0.168, 0.25], ["Nb", "8d", 0.1607, 0.3171, 0.7453], ["O", "8d", 0.0807, 0.1155, 0.8985], ["O", "8d", 0.0966, 0.3987, 0.4234], ["O", "8d", 0.2444, 0.3736, 0.0724]], "relaxed_in": "r²SCAN+U (U = 2.5 eV on Fe)", "starting_structure": "a measured one from the Crystallography Open Database"}, "values": {"barrier_eV": 1.35, "path_crosses_the_crystal": "along c", "hops_calculated_in_DFT": [{"between": "two Fe sites", "length_Å": 3.18, "direction": "in the bc plane", "saddle_above_the_lowest_form_eV": 1.35}], "neighbours_of_the_moving_ion": {"at_the_limiting_saddle": "2 O at 1.82 Å", "nearest_other_atom_there": "O at 2.27 Å", "nearest_O_there_had_they_not_moved": "1.43 Å", "nearest_O_when_it_is_on_its_lattice_site": "6 at 2.11 to 2.14 Å"}, "size_correction_in_the_barrier_eV": 0.06, "by_the_learned_potential_alone": {"barrier_eV": 1.71, "energies_along_the_limiting_hop_without_size_correction_eV": [0.0, 0.44, 1.29, 1.66, 1.28, 0.45, 0.01], "limiting_hop_bows_by_Å": 0.1}}, "ground_state": {"method": "r²SCAN+U", "program": "dft", "energy_above_hull_meV_per_atom": 0, "magnetic_order": "antiferromagnetic", "kind_of_order_is_decided_in_this_method": false}, "notes_on_the_results": {"notes": ["The supercell has 72 atoms and repeats every 7.7 Å, with the crystal's lattice held. The vacancy is made by removing Fe²⁺, against a uniform background charge, so no polaron goes with it.", "The supercell's net moment is 4.0 μB with the vacancy at rest, and 4.0 at the saddle, where the moving Fe has 3.2. Each was started from one pattern of spins, and other states of the spins or orbitals, which weren't searched, could shift the barrier. Hops that differ only in the spins of their two sites count as one, so another of them may be lower.", "On the potential's vacancy and saddle, r²SCAN+U found forces of 0.64 eV/Å (rms). Relaxing them in r²SCAN+U moved atoms by up to 0.10 Å. That took 2 steps for the vacancy and 3 steps for the saddle.", "Of 3 candidate hops, the potential has a finished band for each. With no correction for the cell's size, it has the limiting hop's top at 1.66 eV. The lowest hops that this calculation left to the potential are one of 5.05 Å along c, with its top at 2.84 eV; one of 4.59 Å in the bc plane, at 2.94 eV.", "No barrier is given for all three directions, since Fe's sites don't join up in all three directions by hops of up to 5.2 Å, the longest that the search follows.", "For such a defect a potential can be much farther from DFT than for a simple ion in a salt. To the potential this lattice is squeezed, with a mean pressure of 6.4 GPa, which can shift its own values. PET-OMat learned the oxides and fluorides of Fe with a Hubbard U. PET-OMat takes no spins as input, and learned mostly from parallel ones.", "In the supercell the potential has 1.66 eV for the saddle that limits its own easiest path, and on the same structures, with no atom moved, a second potential, MACE-MPA-0, has 1.64 eV.", "The remaining notes are on the crystal's structure and ground state.", "The magnetic order is undecided, since the lowest states are too close to rank with confidence.", "The gap depends on the order: in r²SCAN+U and on the same k-points, another state, with a net moment of 4.0 μB per formula unit, has a gap that is 0.11 eV narrower."]}, "run_times": {"this_property": ["The learned potential PET-OMat, relaxations and nudged elastic bands for a vacancy's hops, then single points of the smaller cell in MACE-MPA-0 (71 atoms, at least 3 paths, minima and saddles relaxed again with 287 atoms): 6.1 min on 16 vCPUs (AMD EPYC).", "The learned potential PET-OMat, finite-difference Hessian to precondition DFT's steps, 2 runs (71 atoms): 57 to 58 s each on 4 vCPUs (AMD EPYC).", "r²SCAN+U single point, 8 runs (71 atoms, 1 k-point, spin-polarised, charged cell): 1.7 to 3.5 min each on 4 vCPUs, summing to 18 min.", "Together these used 3.0 vCPU-hours."]}}